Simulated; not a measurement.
{"series": "dissociative adsorption, as the crystal changes (reaction: NH₂N(CH₃)₂(g) → NH₂* + N(CH₃)₂*; face: (10-10); cover of the other sites: none; site: two bonded surface atoms)", "what_changes": "the crystal", "about": "These values are gathered from the members' own records, and the series may have further members that aren't given here. A pair of members is compared in the methods that have both. The methods disagree on it if two put it in opposite orders, each by more than any stated margin, and it's otherwise too close to tell if one is within that margin. Signs are counted likewise. A percentage is null where the mean size is within the margin. Agreement between methods doesn't show that they're right.", "quantities": [{"quantity": "the adsorption energy, in eV", "methods_and_checks": ["Plane-wave PAW DFT on slabs in the DFT code, with no zero-point terms. A learned potential proposed the structures, r²SCAN+rVV10 converged them, and any other method is a single point on those. This sort of step missed our check against measurements. Against 3 measured activation energies of hydrides' and HCl's sticking on Si(001) and Ge(001), with zero-point terms added and the lowest of our mechanisms for each, r²SCAN+rVV10 was off by 0.33 eV on average (98% of their mean size), and too low in each. On the same structures the error was 0.26 eV (77%) in HSE06-D3(BJ), 0.21 eV (62%) in rev-vdW-DF2, 0.19 eV (57%) in RPBE. An apparent activation energy of sticking is only a rough measure of the saddle's energy from the gas. RPBE has no dispersion term, so can put a state that dispersion binds, as it does a large adsorbed molecule, far too high. The methods' agreement is therefore also counted without it."], "members": [{"member": "GaN, at two bonded surface atoms (bare Ga and bare N)", "note": "Its own record lists a doubt.", "r²SCAN+rVV10": -2.32, "HSE06-D3(BJ)": -2.29, "rev-vdW-DF2": -2.1, "RPBE": -1.05}, {"member": "InN, at two bonded surface atoms (bare In and bare N)", "note": "Its own record lists a doubt. In its lowest product a fragment is also bonded to a further atom of the surface, and other members may have missed such a form.", "r²SCAN+rVV10": -2.07, "HSE06-D3(BJ)": -2.01, "rev-vdW-DF2": -1.83, "RPBE": -0.89}], "agreement": {"margin": 0.03, "all methods but RPBE": {"on_each_member's_sign": {"agree": 2, "disagree": 0}, "on_each_pair's_order": {"agree": 1, "disagree": 0}}, "all methods": {"on_each_member's_sign": {"agree": 2, "disagree": 0}, "on_each_pair's_order": {"agree": 1, "disagree": 0}}, "HSE06-D3(BJ) against r²SCAN+rVV10": {"on_each_member's_sign": {"agree": 2, "disagree": 0}, "on_each_pair's_order": {"agree": 1, "disagree": 0}, "mean_difference": 0.045, "mean_absolute_difference_as_percent_of_the_mean_size": 2.1, "mean_absolute_difference_in_changes_between_members_as_percent_of_their_mean_size": 12.0}, "rev-vdW-DF2 against r²SCAN+rVV10": {"on_each_member's_sign": {"agree": 2, "disagree": 0}, "on_each_pair's_order": {"agree": 1, "disagree": 0}, "mean_difference": 0.23, "mean_absolute_difference_as_percent_of_the_mean_size": 10.5, "mean_absolute_difference_in_changes_between_members_as_percent_of_their_mean_size": 8.0}, "RPBE against r²SCAN+rVV10": {"on_each_member's_sign": {"agree": 2, "disagree": 0}, "on_each_pair's_order": {"agree": 1, "disagree": 0}, "mean_difference": 1.22, "mean_absolute_difference_as_percent_of_the_mean_size": 55.8, "mean_absolute_difference_in_changes_between_members_as_percent_of_their_mean_size": 36.0}}}, {"quantity": "the reaction energy, in eV", "methods_and_checks": ["Plane-wave PAW DFT on slabs in the DFT code, with no zero-point terms. A learned potential proposed the structures, r²SCAN+rVV10 converged them, and any other method is a single point on those. This sort of step missed our check against measurements. Against 3 measured activation energies of hydrides' and HCl's sticking on Si(001) and Ge(001), with zero-point terms added and the lowest of our mechanisms for each, r²SCAN+rVV10 was off by 0.33 eV on average (98% of their mean size), and too low in each. On the same structures the error was 0.26 eV (77%) in HSE06-D3(BJ), 0.21 eV (62%) in rev-vdW-DF2, 0.19 eV (57%) in RPBE. An apparent activation energy of sticking is only a rough measure of the saddle's energy from the gas. RPBE has no dispersion term, so can put a state that dispersion binds, as it does a large adsorbed molecule, far too high. The methods' agreement is therefore also counted without it."], "members": [{"member": "GaN, at two bonded surface atoms (bare Ga and bare N)", "note": "Its own record lists a doubt.", "r²SCAN+rVV10": -2.19, "HSE06-D3(BJ)": -2.21, "rev-vdW-DF2": -2.0, "RPBE": -1.09}, {"member": "InN, at two bonded surface atoms (bare In and bare N)", "note": "Its own record lists a doubt. In its lowest product a fragment is also bonded to a further atom of the surface, and other members may have missed such a form.", "r²SCAN+rVV10": -2.59, "HSE06-D3(BJ)": -2.46, "rev-vdW-DF2": -2.35, "RPBE": -1.32}], "agreement": {"margin": 0.03, "all methods but RPBE": {"on_each_member's_sign": {"agree": 2, "disagree": 0}, "on_each_pair's_order": {"agree": 1, "disagree": 0}}, "all methods": {"on_each_member's_sign": {"agree": 2, "disagree": 0}, "on_each_pair's_order": {"agree": 1, "disagree": 0}}, "HSE06-D3(BJ) against r²SCAN+rVV10": {"on_each_member's_sign": {"agree": 2, "disagree": 0}, "on_each_pair's_order": {"agree": 1, "disagree": 0}, "mean_difference": 0.055, "mean_absolute_difference_as_percent_of_the_mean_size": 3.1, "mean_absolute_difference_in_changes_between_members_as_percent_of_their_mean_size": 37.5}, "rev-vdW-DF2 against r²SCAN+rVV10": {"on_each_member's_sign": {"agree": 2, "disagree": 0}, "on_each_pair's_order": {"agree": 1, "disagree": 0}, "mean_difference": 0.215, "mean_absolute_difference_as_percent_of_the_mean_size": 9.0, "mean_absolute_difference_in_changes_between_members_as_percent_of_their_mean_size": 12.5}, "RPBE against r²SCAN+rVV10": {"on_each_member's_sign": {"agree": 2, "disagree": 0}, "on_each_pair's_order": {"agree": 1, "disagree": 0}, "mean_difference": 1.18, "mean_absolute_difference_as_percent_of_the_mean_size": 49.6, "mean_absolute_difference_in_changes_between_members_as_percent_of_their_mean_size": 42.5}}}]}